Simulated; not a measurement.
{"formula": "Nb3I7Br", "space_group": "Cm", "property": "refractive index and optical absorption", "method": {"name": "r²SCAN+rVV10 by independent particles, moved to HSE06's gap, without excitons, local fields, phonons or spin–orbit coupling", "program": "dft", "known_error": "We have no test on magnets, and in our tests on 54 other crystals with direct gaps over 1.2 eV, it missed the refractive index measured below the gap by 3% on average."}, "notes": ["In a magnet one shift for all transitions is crude, and those within an ion's own shell, which colour many such crystals, are missing. Local fields would lower the index and the absorption most for light polarised perpendicular to its layers. In our tests on four layered semiconductors, that index less the one within the layers was 0.2 to 0.6 too high, so a large birefringence may be half the real one, and a small one many times too small or of the wrong sign. If p, d or f levels of I form a band edge, spin–orbit coupling mixes them, which can brighten a weak or forbidden transition, though not one that parity forbids.", "Spin–orbit coupling, which is left out, may change the gap and this spectrum.", "The onsets share the error of HSE06's gap. We have no test on such magnets, and in our tests on 44 magnetic insulators of 3d metals HSE06 missed the measured gap by 0.7 eV on average.", "The remaining notes are on the crystal's structure and ground state.", "r²SCAN+rVV10 can choose the wrong magnetic order, or give one to a crystal that really has none."], "caution": "Some of these results are doubtful; see the notes after them.", "structure": {"cell": {"a": 13.133, "b": 7.582, "c": 9.521, "beta": 132.93}, "sites": [["Nb", "2a", 0, 0, 0], ["Nb", "4b", 0.1951, 0.1947, 0.0014], ["I", "2a", 0.4313, 0, 0.275], ["I", "2a", 0.5173, 0, 0.781], ["I", "2a", 0.9, 0, 0.21], ["I", "4b", 0.1807, 0.2499, 0.2735], ["I", "4b", 0.2698, 0.2455, 0.7761], ["Br", "2a", -0.0072, 0, 0.7212]], "relaxed_in": "r²SCAN+rVV10", "starting_structure": "a calculated one from the Alexandria database"}, "values": {"refractive_index_at_long_wavelengths": 3.0, "electronic_permittivity": 9.05, "refractive_index_at_589_nm": 3.2, "refractive_index_at_589_nm_by_polarisation": {"perpendicular to the ab plane": 2.76, "along b": 3.36, "along a": 3.48}, "birefringence_at_long_wavelengths": 0.549, "birefringence_at_589_nm": 0.726, "abbe_number": null, "onset_of_direct_absorption_at_1_per_μm_eV": 1.0, "onset_above_band_gap_eV": 0.1, "onset_of_direct_absorption_at_10_per_μm_eV": 1.12, "direct_absorption_at_589_nm_per_μm": 5.8, "efficiency_of_an_ideal_solar_cell_0.5_μm_thick_by_direct_absorption_percent": 26.1}, "ground_state": {"method": "r²SCAN+rVV10", "program": "dft", "energy_above_hull_meV_per_atom": 17, "magnetic_order": "antiferromagnetic"}, "notes_on_the_results": {"notes": ["Every transition is moved up by 0.44 eV, which makes the least direct gap 1.00 eV, as in HSE06. The band gap in HSE06 is 0.91 eV, and without phonons nothing is absorbed between the two.", "The transition across r²SCAN+rVV10's least direct gap is weak: its Kane energy 2|p|²/m is 0.06 eV, as a mean over polarisations. The first transition at that point whose mean Kane energy is 1 eV or more lies 2.83 eV higher.", "Up to 8 eV, the mean ε₂, smoothed by 0.1 eV, has peaks of 4.8 at 1.3 eV, 8.5 at 3.6 eV and 7.3 at 5.9 eV.", "Light of 589 nm lies above the direct gap, so the index there is the real part of a complex one, which we haven't tested and which can change fast with the wavelength. The mean index rises by 0.1356 from 656 to 486 nm, for an Abbe number of 16.3, which doesn't count, since the crystal absorbs at or near those wavelengths.", "The mean indices, the absorption, its onsets and the efficiency are from n and k averaged over the three principal polarisations, whose permittivities are the eigenvalues of the complex tensor. The electronic permittivity is the mean of those eigenvalues in the static limit, and so needn't be the mean index squared. At 589 nm the three polarisations have indices of 2.76, 3.36 and 3.48, and coefficients 4πk/λ of 2.7, 7.7 and 7.0 per μm. Where the polarisations differ much, a real film or powder can be far from their mean, depending on its grains' size and orientation.", "Sunlight (AM1.5G) offers 52.1 mA/cm² above the band gap of 0.91 eV, of which a film 500 nm thick on a mirror, with no reflection at its front, absorbs 46.0 by direct transitions. With only the radiative loss of a perfect absorber with that gap, a film's efficiency would be 26.1%.", "The remaining notes are on the crystal's structure and ground state.", "In r²SCAN+rVV10, a gap as narrow as this crystal's is often half the real one, or less."]}, "run_times": {"this_property": ["HSE06 single point with band energies (22 atoms, 16 k-points, bands at 6 k-points, spin-polarised): 14 min on 32 vCPUs (Intel Xeon).", "PBEsol+U single point (22 atoms, 4 k-points, spin-polarised): 46 s on 4 vCPUs (Intel Xeon).", "PBEsol+U search for the lowest filling of the orbitals (22 atoms, 4 k-points, spin-polarised, light settings): 21 min on 4 vCPUs (Intel Xeon).", "PBEsol+U single point (22 atoms, 4 k-points, spin-polarised): 28 s on 4 vCPUs (Intel Xeon).", "HSE06 single point (22 atoms, 16 k-points, spin-polarised): 40 s on 32 vCPUs (AMD EPYC).", "r²SCAN+rVV10 single point with independent-particle optics (22 atoms, 60 k-points, 30-point k-mesh for the optics, 315 bands, k·p interpolation between the k-points, spin-polarised): 4.3 min on 16 vCPUs (Intel Xeon).", "r²SCAN+rVV10 single point with independent-particle optics (22 atoms, 60 k-points, 1 k-point for the optics, 66 empty bands, spin-polarised): 2.3 min on 16 vCPUs (Intel Xeon).", "Together these used 11 vCPU-hours."]}}